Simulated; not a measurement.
{"formula": "Mg(OH)F", "space_group": "Pnma", "property": "relaxed structure and formation energy", "method": {"name": "r²SCAN", "program": "dft", "known_error": "On oxides and halides in our tests, it missed measured formation enthalpies by 0.07 eV per atom and volumes by 1% on average. Its competing phases and elements may have used any of our builds. Put on one zero, their energies agreed within 0.13 meV per atom in nine of ten, but about one magnetic run in fifty ended in another state."}, "notes": ["A learned potential took the relaxation's first steps, and DFT finished it. No distortion of lower symmetry was looked for, except any that an order of spins or orbitals brings, so the crystal may be unstable against one.", "The hull is built from a list of measured and predicted phases of these elements, in the same method. Most of those were relaxed by a learned potential and then loosely by DFT, which in a few left the potential's cell as it was.", "The formation energy leaves out zero-point energy, which matters with so much hydrogen.", "The formation energy is relative to hcp Mg, O₂ molecules, H₂ molecules and F₂ molecules.", "Our list of phases has no other structure of this formula, so none was compared.", "The gap in r²SCAN is typically 20 to 30% too narrow, by our tests."], "structure": {"cell": {"a": 10.104, "b": 3.083, "c": 4.614}, "sites": [["Mg", "4c", 0.1321, 0.25, 0.0072], ["O", "4c", 0.4528, 0.25, 0.2823], ["H", "4c", 0.4349, 0.25, 0.0777], ["F", "4c", 0.2923, 0.25, 0.7474]], "relaxed_in": "r²SCAN", "before_relaxation": {"source": "a measured one from the Crystallography Open Database", "space_group": "Pnma", "cell": {"a": 10.13, "b": 3.072, "c": 4.676}, "sites": [["Mg", "4c", 0.1322, 0.25, 0.0109], ["O", "4c", 0.4517, 0.25, 0.2816], ["H", "4c", 0.4247, 0.25, 0.084], ["F", "4c", 0.2953, 0.25, 0.7473]]}}, "values": {"formation_energy_eV_per_atom": -2.621, "energy_above_hull_meV_per_atom": 0, "cohesive_energy_eV_per_atom": 4.56, "band_gap_eV": 5.73, "gap_is_direct": true, "least_direct_gap_eV": 5.73, "density_g_per_cm3": 2.79, "volume_Å3_per_atom": 8.98, "magnetic_order": "none", "dimensions_of_bonding": 3, "is_polar": false, "nearest_neighbours_Å": {"O–H": 0.96, "Mg–F": 2.01}, "neighbours": {"Mg": "3 F (1 at 2.01 and 2 at 2.05 Å) and 3 O (2 at 2.05 and 1 at 2.06 Å) [MgF₃O₃ octahedron, angles 82 to 98°]", "O": "1 H at 0.96 Å and 3 Mg (2 at 2.05 and 1 at 2.06 Å)", "H": "1 O at 0.96 Å, facing 1 F at 2.10 Å (O–H···F 147°)", "F": "3 Mg (1 at 2.01 and 2 at 2.05 Å)"}, "shortest_distances_of_other_pairs_Å": {"Mg–Mg": 3.08}, "lowest_mixture_of_other_formulas": [{"formula": "Mg3(OH)2F4", "space_group": "Pnnm", "share_of_atoms": 0.688, "formation_energy_eV_per_atom": -2.954, "structure_is_by_analogy": true}, {"formula": "Mg(OH)2", "space_group": "P-3m1", "share_of_atoms": 0.312, "formation_energy_eV_per_atom": -1.871, "structure_is_from": "the Materials Project"}], "energy_above_that_mixture_meV_per_atom": -5}, "measured": ["Measured at an unlisted temperature: a = 10.130 Å, b = 3.072 Å and c = 4.676 Å (Crichton et al., Mineralogical Magazine, 2012; COD 9015333). The relaxed volume is 1.2% smaller. In the measured cell, the relaxed fractional coordinates put every atom but H within 0.03 Å of its measured place, and every H within 0.11 Å. A measured place of H is often rough, above all where it was found with X-rays, which hardly see H and put it too near the atom that it is bonded to.", "Measured on MgOHF (phase not stated): density 2.743 g/cm³ (X-ray density, X-ray cell volume).", "Measured: volume 9.10 Å³/atom (diffraction)."], "notes_on_the_results": {"notes": ["Through its 3 O and 3 F, Mg shares edges with 4 Mg, and corners with 4 Mg (Mg–F–Mg 128°).", "The relaxed crystal is itself among the listed phases, one from the Materials Project, and the Materials Project or the COD lists a sample in its space group.", "No moments survive from a start with parallel spins.", "The band gap is direct, at Γ."]}, "run_times": {"relaxation_and_ground_state": ["r²SCAN single point, 2 runs (16 atoms): 7 s (64 k-points, spin-polarised) and 9 s (270 k-points) on 4 vCPUs.", "r²SCAN relaxation (16 atoms, 64 k-points, 6 steps): 10 s on 4 vCPUs (AMD EPYC).", "r²SCAN single point with band energies (16 atoms, 64 k-points, bands at 98 k-points): 7 s on 16 vCPUs (Intel Xeon).", "r²SCAN single point with band energies (16 atoms, 64 k-points, bands at 4 k-points): 6 s on 4 vCPUs (AMD EPYC).", "Together these used 4.0 vCPU-minutes."]}}